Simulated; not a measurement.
{"formula": "CdPtF6", "space_group": "R-3", "property": "electronic permittivity and Born charges", "method": {"name": "HSE06 perturbation theory, with the ions held, on the structure from r²SCAN", "program": "dft", "known_error": "In our tests of HSE06 on 19 crystals without moments, the electronic permittivity was typically 2% from the measured one, and at worst 35% too low."}, "notes": ["The indices and the reflectance, at normal incidence, hold well below the gap and above the vibrations, and the polarisability is by Clausius and Mossotti's relation. A single permittivity is a mean over directions, and the single index and the reflectance follow from the mean electronic permittivity. The principal indices are listed lowest first, and the birefringence is their spread.", "Tensors have x along a and y in the plane of a and b, and a Born tensor is that of the atom at its site's listed position, with a row for each direction of the field.", "The structure's stability wasn't tested in HSE06.", "The values leave out spin–orbit coupling.", "The remaining notes are on the crystal's structure and ground state.", "In our tests on compounds of Rh, Ir, Pd, Pt or Au with oxygen or a halogen, the gap in r²SCAN was typically 30 to 50% narrower than HSE06's, which may itself be too wide.", "With spin–orbit coupling a gap in r²SCAN is usually too narrow, so it needn't be nearer the real one than the gap without."], "structure": {"cell": {"a": 5.105, "c": 14.668}, "sites": [["Cd", "3a", 0, 0, 0], ["Pt", "3b", 0, 0, 0.5], ["F", "18f", -0.0114, 0.3019, 0.578]], "relaxed_in": "r²SCAN", "starting_structure": "a measured one from the Crystallography Open Database"}, "values": {"electronic_permittivity": 2.64, "refractive_index": 1.63, "principal_refractive_indices": [1.614, 1.614, 1.649], "birefringence": 0.035, "reflectance_below_the_gap": 0.057, "electronic_polarisability_Å3_per_formula_unit": 9.32, "electronic_permittivity_tensor": [[2.6, 0, 0], [0, 2.6, 0], [0, 0, 2.72]], "born_charges_e": [{"site": "Cd", "mean": 2.7, "tensor": [[2.58, -0.39, 0], [0.39, 2.58, 0], [0, 0, 2.95]]}, {"site": "Pt", "mean": 3.23, "tensor": [[3.19, 0.35, 0], [-0.35, 3.19, 0], [0, 0, 3.31]]}, {"site": "F", "mean": -0.99, "tensor": [[-0.59, 0.25, 0.22], [0.23, -1.34, -0.77], [0.2, -0.74, -1.04]]}]}, "ground_state": {"method": "r²SCAN", "program": "dft", "energy_above_hull_meV_per_atom": 0, "magnetic_order": "none"}, "run_times": {"this_property": ["HSE06 single point (8 atoms, 50 k-points): 6 s on 16 vCPUs (AMD EPYC).", "HSE06 DFPT permittivity and Born charges with their ground state (8 atoms, 50 k-points, further k-points of its own for the field's response): 23 s on 16 vCPUs (AMD EPYC).", "Together these used 7.7 vCPU-minutes."]}}